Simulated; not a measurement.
{"formula": "CaMg3Ni8", "space_group": "R3m", "property": "magnetocrystalline anisotropy and orbital moments", "method": {"name": "r²SCAN with spin–orbit coupling, in the projected form, by second variation, summed by tetrahedra, without the spins' canting", "program": "dft", "known_error": "On 20 ferromagnetic metals in our tests, given their measured structures and orders, it had the measured easy direction for 16 and the anisotropy constant within a factor of two for 10, but another order can reverse its sign. r²SCAN has no unique form for spins that can tilt. On 60 random magnets with small cells, in the DFT code but with smearing, older PAW data and coarser k-meshes, the spin–orbit part in its multicollinear form, which we trust less, differed from the projected form's by a median of 21%, and had the other sign for 6."}, "notes": ["The anisotropy is for 0 K, and includes the dipolar energy. We haven't tested the orbital moments against measurements.", "An element's sites are numbered as they come in the structure."], "caution": "The crystal's structure or ground state is in some doubt; see the notes after the results.", "structure": {"cell": {"a": 4.837, "c": 23.794}, "sites": [["Ca", "3a", 0, 0, 0], ["Mg", "3a", 0, 0, 0.1274], ["Mg", "3a", 0, 0, 0.499], ["Mg", "3a", 0, 0, 0.6204], ["Ni", "3a", 0, 0, 0.3118], ["Ni", "3a", 0, 0, 0.8124], ["Ni", "9b", 0.1657, 0.8343, 0.398], ["Ni", "9b", 0.1685, 0.8315, 0.8936]], "relaxed_in": "r²SCAN", "starting_structure": "a calculated one, made by putting other elements into a structure from the Materials Project or the Crystallography Open Database and relaxing it with the learned potential PET-OMat"}, "values": {"anisotropy_constant_MJ_per_m3": 0.079, "anisotropy_energy_meV_per_magnetic_atom": 0.0099, "easy_axis": "c", "direction_is_clear_of_the_k_point_error": true, "spin_magnetisation_T": 0.18, "orbital_moments_μB": {"spins along c": {"Ni1": 0.023, "Ni2": 0.029, "Ni3": 0.031, "Ni4": 0.032}, "spins along a": {"Ni1": 0.029, "Ni2": 0.031, "Ni3": 0.029, "Ni4": 0.029}}}, "ground_state": {"method": "r²SCAN", "program": "dft", "energy_above_hull_meV_per_atom": 11, "magnetic_order": "ferromagnetic", "kind_of_order_is_decided_in_this_method": false}, "notes_on_the_results": {"notes": ["Spin–orbit coupling is added to the collinear state by second variation. In r²SCAN the spin moments within atomic spheres are Ni1 0.33, Ni2 0.39, Ni3 0.37, Ni4 0.37 μB.", "The easy axis is c. Spins at right angles to it, along a, cost 0.0099 meV per magnetic atom more, so K = 0.079 MJ/m³, to within about 0.038 from the k-points and how they are summed.", "In meV per magnetic atom, the energy along a less that along c is made of +0.0097 from spin–orbit coupling in second variation with smearing, +0.0003 from removing the smearing and −0.0001 from the dipolar fields between the atoms (without a sample's shape). Half the change in each element's spin–orbit energy is Ca +0.0001, Mg +0.0000, Ni +0.0096. That splits what two elements cause together equally between them, and would add up to the first part if second order were exact.", "Orbital moments are means over a site's atoms, projected on orthogonalised (Löwdin) atomic orbitals, in second variation, and positive where parallel to the atom's spin.", "The anisotropy field 2|K|/M would be 1.08 T and the hardness 1.71, but no field, magnetic hardness or energy product is given as a value where μ₀M is under 0.2 T.", "The dipolar part is summed over the spin density of the run without spin–orbit coupling. It leaves out each atom's field on itself, taking an atom to be all the points that lie nearest to it.", "In its projected form, r²SCAN sees the spin density only along the direction that is being tested, so a tilt of the spins away from that direction has no exchange field. Symmetry lets the spins cant when they lie along some of these directions. The projected form leaves out the energy of that canting, which can exceed the whole anisotropy, and reverse its sign.", "The finest k-mesh has 6,912 points. The directions' energies are summed on it by tetrahedra, which have no smearing but converge more slowly with the k-mesh. The density, the spin and orbital moments and the elements' shares have a Gaussian smearing of 0.1 eV. The PAW data and the cutoff, of 528 eV, are the defaults of the DFT code.", "The remaining notes are on the crystal's structure and ground state.", "The magnetic order is undecided, since the lowest states are too close to rank with confidence. DFT often gives a metal weak moments that the real one lacks, so this one's may not be real."]}, "run_times": {"this_property": ["r²SCAN single point (12 atoms, 256 k-points, spin-polarised): 53 s on 4 vCPUs (Intel Xeon).", "NumPy and SciPy, dipolar sum over the spin density: 8 s on 4 vCPUs (Intel Xeon).", "r²SCAN single point with force-theorem magnetic anisotropy, continued from the converged state, 2 runs (12 atoms, 256 k-points, spin-polarised): 8.2 min (2,048-point k-mesh for the non-self-consistent bands) and 19 min (6,912-point k-mesh for the non-self-consistent bands) on 4 vCPUs (Intel Xeon).", "Together these used 1.9 vCPU-hours."]}}